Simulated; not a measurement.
{"formula": "C14H10O2N2Cl2", "space_group": "P-1", "property": "effective masses", "method": {"name": "r²SCAN+rVV10 without spin–orbit coupling or phonons, as the bare bands' conductivity masses, averaged over each edge's carriers at 300 K", "program": "The DFT code and BoltzTraP2 26.3.1", "known_error": "We have no test on crystals of molecules, whose masses depend strongly on the functional, and whose real carriers often hop as small polarons."}, "notes": ["A carrier's mass is the harmonic mean over directions.", "The distance to the next band is the least at one k-point, among the states within 0.1 eV of the edge.", "Coordinates of k are in the reciprocal axes of the conventional cell."], "caution": "The crystal's structure or ground state is in some doubt; see the notes after the results.", "values": {"electron_mass_mₑ": 1.4, "electron_masses_by_direction_mₑ": {"at 15° from [01−1]": 0.54, "at 22° from [011]": 4.3, "at 11° from the normal to the bc plane": 12}, "electron_density_of_states_mass_mₑ": 2.7, "effective_density_of_conduction_states_at_300_K_per_cm3": 1.1e+20, "conduction_bottom_at": "zone-boundary point k = (0.5, 0, 0.5)", "distance_to_the_next_conduction_band_eV": 1.44, "hole_mass_mₑ": 2.4, "hole_masses_by_direction_mₑ": {"at 3° from the normal to the ab plane": 0.93, "along b": 6.6, "at 2° from the normal to the bc plane": 27}, "hole_density_of_states_mass_mₑ": 5.4, "effective_density_of_valence_states_at_300_K_per_cm3": 3.1e+20, "valence_top_at": "zone-boundary point k = (0.5, 0.5, 0.5)", "distance_to_the_next_valence_band_eV": 0.15}, "structure": {"cell": {"a": 5.981, "b": 7.032, "c": 7.624, "alpha": 77.76, "beta": 83.51, "gamma": 82.63}, "sites": [["C", "2i", 0.0506, 0.1803, 0.1112], ["C", "2i", 0.0598, 0.6336, 0.2347], ["C", "2i", 0.1114, 0.078, 0.2857], ["C", "2i", 0.161, 0.2847, 0.7948], ["C", "2i", 0.1745, 0.7382, 0.9188], ["C", "2i", 0.2172, 0.1943, 0.9652], ["C", "2i", 0.2256, 0.6438, 0.0921], ["H", "2i", 0.1033, 0.5626, 0.3688], ["H", "2i", 0.2867, 0.0163, 0.3014], ["H", "2i", 0.2721, 0.8267, 0.6734], ["H", "2i", 0.3895, 0.134, 0.989], ["H", "2i", 0.3964, 0.5778, 0.115], ["O", "2i", 0.3409, 0.7509, 0.785], ["N", "2i", 0.04, 0.9453, 0.5778], ["Cl", "2i", 0.3658, 0.2972, 0.6127]], "relaxed_in": "r²SCAN+rVV10", "starting_structure": "a measured one from the Crystallography Open Database"}, "ground_state": {"method": "r²SCAN+rVV10", "program": "dft", "energy_above_hull_meV_per_atom": 334, "magnetic_order": "none"}, "notes_on_the_results": {"notes": ["The remaining notes are on the crystal's structure and ground state.", "Its volume ends 6% smaller than in the measured structure from which it began. The calculation leaves out thermal and zero-point expansion.", "In our tests on crystals of molecules, so narrow a gap in r²SCAN+rVV10 was typically 25 to 40% narrower than HSE06's, which may itself be too narrow."]}, "run_times": {"this_property": ["r²SCAN+rVV10 single point with band energies, 5 runs (30 atoms, 36 k-points): from 6 s (bands at 92 k-points) to 23 s (bands at 320 k-points) on 16 vCPUs, summing to 83 s.", "BoltzTraP2, band interpolation and Boltzmann transport (30 atoms, 3 bands, 626 irreducible k-points): 6 s on 4 vCPUs (Intel Xeon).", "Together these used 23 vCPU-minutes."]}}